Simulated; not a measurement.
{"formula": "Zr2Pd5Pt5", "space_group": "C2/m", "property": "optical response and colour of a metal", "method": {"name": "r²SCAN", "program": "dft", "known_error": "In our tests on 21 metals, its reflectance near 633 nm missed the measured one by 4 percentage points in the median, but by 19 to 28 in copper, TiN and AuAl₂, and in an earlier test by 38 in VN."}, "notes": ["The spectrum is that of independent particles, without local fields or spin–orbit coupling. The free electrons' damping isn't calculated, but taken as 0.1 eV. The transitions between bands are smeared by 0.1 eV, and their lifetimes, which would smooth peaks and dips, are left out.", "A reflectance is a flat surface's at normal incidence, and the colour is that of its mirror reflection in daylight. They and ε are means over polarisations. The film is free-standing and has that mean ε, and the sunlight is AM1.5G. The sphere is far smaller than the wavelength, and a value for a range is a mean over photon energy.", "The lowest plasmon is taken as the first energy at which ε₁ rises through zero with an ε₂ under 2, or under 5 if that zero is sharp. The strongest peak of energy loss can lie far higher. Over 8 eV ε₁ often grazes zero, so the plasmon can be many eV wide, and another zero could have counted. Its energy hasn't been tested against measurement."], "structure": {"cell": {"a": 11.887, "b": 3.966, "c": 8.944, "beta": 115.59}, "sites": [["Zr", "4i", 0.0841, 0, 0.7527], ["Pd", "2a", 0, 0, 0], ["Pd", "4i", 0.168, 0, 0.5007], ["Pd", "4i", 0.2531, 0, 0.2528], ["Pt", "2d", 0, 0.5, 0.5], ["Pt", "4i", 0.334, 0, 0.996], ["Pt", "4i", 0.4177, 0, 0.7473]], "relaxed_in": "r²SCAN", "starting_structure": "a calculated one from the Alexandria database"}, "values": {"unscreened_plasma_energy_of_free_electrons_eV": 3.28, "least_unscreened_plasma_energy_over_polarisations_eV": 3.02, "polarisation_of_plasmon_and_onset": "in the direction in which the crystal conducts best", "lowest_plasmon_eV": 22.35, "interband_onset_eV": null, "reflectance_percent": {"450 nm": 57, "550 nm": 58, "633 nm": 58, "650 nm": 58}, "permittivity_at_633_nm": {"ε1": 1.8, "ε2": 28}, "interband_ε2": {"0.5 eV": 73, "0.75 eV": 51, "1 eV": 45, "1.25 eV": 39, "1.5 eV": 34, "2 eV": 28, "3 eV": 19, "5 eV": 8.2}, "colour_CIELAB": {"L*": 81, "a*": 0, "b*": 1, "C*": 1}, "sunlight_absorbed_by_an_opaque_piece_percent": 39, "daylight_through_a_10_nm_film_percent": 16, "width_of_hyperbolic_range_eV": 0.0, "absorption_of_a_small_sphere_in_water_um2_per_um3": {"400 to 700 nm": 11, "700 to 1350 nm": 3.8}, "mean_interband_ε2_from_800_to_2500_nm": 46}, "ground_state": {"method": "r²SCAN", "program": "dft", "energy_above_hull_meV_per_atom": 18, "magnetic_order": "none"}, "notes_on_the_results": {"notes": ["The free electrons' plasma energy is 3.28 eV (3.5 nearly perpendicular to the ab plane, 3.3 along b and 3.0 at 10° from a). The plasmon is given for light polarised in the direction in which the crystal conducts best. That polarisation's ε₁ first rises through zero at 1.81 eV, but with an ε₂ of 26 that is too damped to count as a plasmon. The lowest zero that is sharp, or has little loss, is the plasmon at 22.35 eV.", "For light polarised in the direction in which the crystal conducts best, the ε₂ of the transitions between bands is already over 1 at 0.3 eV, the lowest energy that is looked at, so no onset is given. A clear window, in which it stays under 1 just above the plasmon, is looked for only where the plasmon lies under 5 eV.", "At 633 nm, by axis, ε is −0.16 + 28i at 4° from c, 0.31 + 27i along b and 5.4 + 30i nearly perpendicular to the bc plane.", "The absorption of a small sphere of it in water has no strong, clear peak between 0.5 and 5 eV, but rises to 64 μm² per μm³ by 5 eV. The sphere's plasmon needs ε₁ near −3.5 and a small ε₂.", "From 0.57 eV to 2.69 eV, ε₁ is negative for one polarisation and positive for another. But to count as hyperbolic it has to be larger in size than ε₂ in both, and no such range is 0.05 eV wide. Within that stretch it comes nearest at 1.32 eV, where ε is −6.2 + 37i perpendicular to the ab plane and 8.3 + 40i along a."]}, "run_times": {"this_property": ["r²SCAN single point with independent-particle optics (12 atoms, 300 k-points, 221 bands, k·p interpolation between the k-points): 73 s on 16 vCPUs (AMD EPYC)."]}}